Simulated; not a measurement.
{"formula": "C22H28Cl6O2Sn2", "space_group": "P-1", "property": "Mössbauer parameters", "of": {"nucleus": "119Sn"}, "method": {"name": "r²SCAN+rVV10", "program": "dft", "known_error": "In our tests its isomer shifts missed 27 measured ones by 0.12 mm/s on average, and its splittings were typically a quarter off, and too large for tin(II)."}, "notes": ["The parameters are for atoms at rest. Velocities are for the γ ray of 23.87 keV. The splitting has the sign of eQVzz, for the excited level's tabulated quadrupole moment Q of −132 mb (Stone, IAEA, INDC(NDS)-0833, 2021).", "The isomer shift is against CaSnO₃ or SnO₂, from the density at the nucleus by a straight line that is fitted to the measured shifts of 27 sites. How well it ranks similar crystals hasn't been tested.", "Spin–orbit coupling is left out, which can move the gradients at and beside Sn. In our tests it moved some heavy elements' by next to nothing, and Bi's in Bi₂Se₃ by over half.", "The remaining notes are on the crystal's structure and ground state.", "In a crystal of molecules, the gap in r²SCAN+rVV10 was typically 35 to 45% narrower than by G₀W₀ in our tests."], "structure": {"cell": {"a": 7.131, "b": 7.202, "c": 13.578, "alpha": 99.76, "beta": 91.9, "gamma": 105.97}, "sites": [["Sn", "2i", 0.2058, 0.0792, 0.1614], ["H", "2i", 0.0606, 0.4771, 0.7139], ["H", "2i", 0.0994, 0.2707, 0.365], ["H", "2i", 0.1717, 0.1906, 0.6507], ["H", "2i", 0.2712, 0.9752, 0.5959], ["H", "2i", 0.2657, 0.2962, 0.0211], ["H", "2i", 0.3405, 0.3885, 0.4198], ["H", "2i", 0.3223, 0.3262, 0.8207], ["H", "2i", 0.3789, 0.6903, 0.5324], ["H", "2i", 0.3476, 0.6904, 0.8638], ["H", "2i", 0.3607, 0.5735, 0.9644], ["H", "2i", 0.3862, 0.1113, -0.0027], ["H", "2i", 0.4164, 0.5405, 0.6925], ["H", "2i", 0.4305, 0.6198, 0.1364], ["H", "2i", 0.4863, 0.6648, 0.3205], ["C", "2i", 0.0096, 0.6213, 0.3551], ["C", "2i", 0.0358, 0.9151, 0.4798], ["C", "2i", 0.0528, 0.2162, 0.6086], ["C", "2i", 0.1638, 0.5829, 0.406], ["C", "2i", 0.1947, 0.8782, 0.5282], ["C", "2i", 0.223, 0.4011, 0.3697], ["C", "2i", 0.2567, 0.715, 0.492], ["C", "2i", 0.3667, 0.2297, 0.0543], ["C", "2i", 0.4408, 0.621, 0.9015], ["C", "2i", 0.4625, 0.441, 0.8309], ["C", "2i", 0.4836, 0.5257, 0.2724], ["O", "2i", 0.2868, 0.3963, 0.2691], ["Cl", "2i", 0.1124, 0.9129, 0.8007], ["Cl", "2i", 0.0938, 0.7426, 0.0747], ["Cl", "2i", 0.3959, 0.0158, 0.2901]], "relaxed_in": "r²SCAN+rVV10", "starting_structure": "a measured one from the Crystallography Open Database"}, "values": {"sites": {"Sn": {"isomer_shift_mm_per_s": 1.32, "quadrupole_splitting_mm_per_s": 2.02, "Vzz_1e21_V_per_m2": -24.1, "asymmetry": 0.27, "Vzz_axis": "towards a neighbouring C"}}}, "ground_state": {"method": "r²SCAN+rVV10", "program": "dft", "energy_above_hull_meV_per_atom": 128, "magnetic_order": "none"}, "notes_on_the_results": {"notes": ["By Löwdin's projections, Sn's valence shell holds 1.12 s and 1.65 p electrons, of which the p orbital along the axis of Vzz holds 0.63 electrons, and the two across it 0.51 each on average. These counts move charge from anions to cations, so they compare only between sites with like neighbours, and to about 0.03 electron. In our tests an imbalance of under 0.2 electron followed the gradient poorly. In a few test crystals an s electron was worth about +3.6 mm/s of shift, and a p electron −0.4.", "The remaining notes are on the crystal's structure and ground state.", "Its volume ends 7% smaller than in the measured structure from which it began. The calculation leaves out thermal and zero-point expansion."]}, "run_times": {"this_property": ["r²SCAN+rVV10 single point with electric field gradients (60 atoms, 72 k-points): 34 s on 16 vCPUs (AMD EPYC).", "r²SCAN+rVV10 single point (60 atoms, 72 k-points): 80 s on 16 vCPUs (Intel Xeon).", "Together these used 30 vCPU-minutes."]}}